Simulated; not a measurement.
{"formula": "AgAl5Po8", "space_group": "C2", "property": "relaxed structure and formation energy", "method": {"name": "r²SCAN+rVV10", "program": "our DFT code", "known_error": "On compounds with a large volume per atom in our tests, it missed measured formation enthalpies by 0.06 eV per atom and volumes by 1.7% on average."}, "notes": ["A learned potential took the relaxation's first steps, and DFT finished it. No distortion of lower symmetry was looked for, except any that an order of spins or orbitals brings, so the crystal may be unstable against one.", "The hull is built from a list of measured and predicted phases of these elements, in the same method. Most of those were relaxed by a learned potential and then loosely by DFT, which in a few left the potential's cell as it was.", "In our tests the cohesive energies of 22 transition metals missed by 0.4 eV per atom on average, and a compound carries its elements' errors in proportion.", "Without spin–orbit coupling, which lowers free atoms of Tl, Pb, Bi and Po, the cohesive energy is too high.", "The density takes Po's mass number as 209.", "A label such as Al1 counts that element's sites, in the structure's order.", "Nearly all the compounds of Po from which the hull is built are copies of like elements' compounds, so a missing competing phase is likelier than usual.", "Polonium has no stable isotope, so this crystal is radioactive.", "Without spin–orbit coupling, the gap in r²SCAN+rVV10 of a compound of Pb, Bi or Po can be far wider than the real one, as it is in PbTe and Bi₂Te₃.", "With spin–orbit coupling a gap in r²SCAN+rVV10 is usually too narrow, so it needn't be nearer the real one than the gap without."], "caution": "Some of these results are doubtful; see the notes after them.", "values": {"formation_energy_eV_per_atom": -0.234, "energy_above_hull_meV_per_atom": 13, "cohesive_energy_eV_per_atom": 3.19, "band_gap_eV": 0.43, "gap_is_direct": true, "least_direct_gap_eV": 0.43, "density_g_per_cm3": 6.7, "volume_Å3_per_atom": 33.9, "magnetic_order": "none", "formation_energy_with_spin_orbit_eV_per_atom": -0.125, "band_gap_with_spin_orbit_eV": 0.0, "states_at_fermi_level_with_spin_orbit_per_eV_per_atom": 0.005, "dimensions_of_bonding": 3, "is_polar": true, "nearest_neighbours_Å": {"Al–Po": 2.67, "Ag–Po": 2.83}, "neighbours": {"Ag": "4 Po (2 at 2.83 and 2 at 2.84 Å) [tetrahedron, angles 102 to 114°]", "Al1, Al3 and Al4": "4 Po at 2.68 to 2.82 Å [tetrahedron, angles 101 to 120°]", "Al2": "4 Po (2 at 2.67 and 2 at 2.79 Å) [tetrahedron, angles 101 to 113°]", "Po1 and Po3": "3 Al at 2.77 to 2.82 Å", "Po2 and Po4": "2 Al at 2.67 to 2.70 Å and 1 Ag at 2.83 to 2.84 Å"}, "shortest_distances_of_other_pairs_Å": {"Po–Po": 3.91}, "lowest_mixture_of_other_formulas": [{"formula": "Al2Po3", "space_group": "P2_1/c", "share_of_atoms": 0.804, "formation_energy_eV_per_atom": -0.274, "structure_is_by_analogy": true}, {"formula": "Al2Po5", "space_group": "C2/m", "share_of_atoms": 0.125, "formation_energy_eV_per_atom": -0.215, "structure_is_by_analogy": true}, {"formula": "Ag", "share_of_atoms": 0.071}], "energy_above_that_mixture_meV_per_atom": 13}, "structure": {"cell": {"a": 8.792, "b": 12.245, "c": 8.817, "beta": 90.37}, "sites": [["Ag", "2a", 0, 0, 0], ["Al", "2a", 0, 0.4814, 0], ["Al", "2b", 0, 0.0095, 0.5], ["Al", "2b", 0, 0.4934, 0.5], ["Al", "4c", 0.2364, 0.2453, 0.2513], ["Po", "4c", 0.0108, 0.6277, 0.2474], ["Po", "4c", 0.0291, 0.1374, 0.7443], ["Po", "4c", 0.2428, 0.8639, 0.4791], ["Po", "4c", 0.2492, 0.3545, 0.9851]], "relaxed_in": "r²SCAN+rVV10", "before_relaxation": {"source": "a guess, made by putting other elements into another crystal's structure, with its cell estimated from like compounds, by learned potentials and a fit to DFT's volumes", "space_group": "C2", "cell": {"a": 8.848, "b": 12.348, "c": 8.875, "beta": 90.31}, "sites": [["Ag", "2a", 0, 0, 0], ["Al", "2a", 0, 0.4851, 0], ["Al", "2b", 0, 0.008, 0.5], ["Al", "2b", 0, 0.4953, 0.5], ["Al", "4c", 0.2417, 0.2466, 0.2511], ["Po", "4c", 0.0114, 0.627, 0.2482], ["Po", "4c", 0.0202, 0.1367, 0.7423], ["Po", "4c", 0.2444, 0.8667, 0.4834], ["Po", "4c", 0.2466, 0.3574, 0.9887]]}}, "notes_on_the_results": {"notes": ["The values with spin–orbit coupling rest on a further run, with no atom moved. All the others leave it out. In our tests on six compounds, our DFT code and VASP differed by 0.01 eV per atom on average in the coupling's effect on the formation energy. The states at the Fermi level that it has with the coupling are averaged over about 0.1 eV, and the mesh of k-points doesn't resolve so few.", "With a gap as narrow as this crystal's, r²SCAN+rVV10 can put the wrong valley lowest, as it does in Ge.", "The formation energy is relative to fcc Ag, fcc Al and simple cubic Po.", "Another structure of this formula, one built by analogy with a form of AgIn₅Te₈, in space group P-42m, lies 8 meV per atom above the crystal.", "The relaxed crystal is itself among the listed phases, one built by analogy with a form of AgIn₅Te₈.", "No moments survive from a start with parallel spins.", "The band gap is direct, at Γ.", "With spin–orbit coupling any gap is at most 0.01 eV."]}, "run_times": {"relaxation_and_ground_state": ["The learned potential PET-MAD, first guess at the structure, which DFT may not use (14 atoms): 10 s on 4 vCPUs (Intel Xeon).", "Our DFT code, r²SCAN+rVV10 single point, 3 runs (14 atoms): from 40 s (128 k-points) to 69 s (3×3×3 k-mesh, spin-polarised) on 16 vCPUs (Intel Xeon), summing to 2.6 min.", "Our DFT code, r²SCAN+rVV10 single point (14 atoms, 30 k-points): 71 s on 4 vCPUs (Intel Xeon).", "Our DFT code, r²SCAN+rVV10 relaxation (14 atoms, 45 k-points, 12 steps): 4.5 min on 16 vCPUs (Intel Xeon).", "Our DFT code, r²SCAN+rVV10 single point with band energies, 2 runs (14 atoms, 48 k-points): 38 s (bands at 15 k-points) and 82 s (bands at 87 k-points) on 16 vCPUs (Intel Xeon).", "Our DFT code, r²SCAN+rVV10+SOC single point with band energies, 2 runs (14 atoms, 30 k-points): 2.6 min (bands at 11 k-points) and 36 min (with a search for the band edges over many further k-points) on 16 vCPUs (Intel Xeon).", "Our DFT code, r²SCAN+rVV10+SOC single point with density of states (14 atoms, 45 k-points, 360-point k-mesh for the density of states): 9.1 min on 16 vCPUs (Intel Xeon).", "Together these used 15 vCPU-hours."]}}